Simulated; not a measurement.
{"formula": "RbMnOsO6", "space_group": "P312", "property": "electric field gradients and quadrupole couplings", "method": {"name": "r²SCAN", "program": "dft", "known_error": "These runs use the DFT code's usual PAW data, as the ground state did."}, "notes": ["The gradients are for atoms at rest. Vzz is the tensor's principal value of largest size. A coupling is the size of eQVzz/h, for the isotope's tabulated quadrupole moment Q (Stone, IAEA, INDC(NDS)-0833, 2021).", "Spin–orbit coupling is left out, which can move the gradients at and beside Os. In our tests it moved some heavy elements' by next to nothing, and Bi's in Bi₂Se₃ by over half.", "We haven't compared a gradient at Os with measurement, so the known error doesn't cover it.", "The gradient at Os depends on how its open d shell is filled, which spin–orbit coupling, left out here, can change. In our tests on four salts of Fe with nearly degenerate d orbitals, the splittings were mostly 1.6 to 3 times too large.", "The remaining notes are on the crystal's structure and ground state.", "With spin–orbit coupling a gap in r²SCAN is usually too narrow, so it needn't be nearer the real one than the gap without.", "The magnetic orders were compared without spin–orbit coupling, which is strong on Os, and can change which is lowest.", "r²SCAN can choose the wrong magnetic order, or give one to a crystal that really has none."], "caution": "Some of these results are doubtful; see the notes after them.", "values": {"sites": {"Rb": {"Vzz_1e21_V_per_m2": -4.37, "asymmetry": 0.05, "isotope": "87Rb", "quadrupole_coupling_size_MHz": 14.1, "highest_NQR_line_MHz": 7.06}, "Mn": {"Vzz_1e21_V_per_m2": -0.52, "asymmetry": 0.74, "isotope": "55Mn", "quadrupole_coupling_size_MHz": 4.13, "highest_NQR_line_MHz": 1.14}, "Os": {"Vzz_1e21_V_per_m2": -30.5, "asymmetry": 0.19, "Vzz_axis": "along c", "isotope": "189Os", "quadrupole_coupling_size_MHz": 635, "highest_NQR_line_MHz": 319}, "O": {"Vzz_1e21_V_per_m2": -4.28, "asymmetry": 0.92, "isotope": "17O", "quadrupole_coupling_size_MHz": 2.65, "highest_NQR_line_MHz": 0.709}}}, "structure": {"cell": {"a": 5.076, "c": 6.237}, "sites": [["Rb", "1a", 0, 0, 0], ["Mn", "1d", "1/3", "2/3", 0.5], ["Os", "1f", "2/3", "1/3", 0.5], ["O", "6l", 0.3986, 0.0002, 0.67]], "relaxed_in": "r²SCAN", "starting_structure": "a calculated one from the Alexandria database"}, "ground_state": {"method": "r²SCAN", "program": "dft", "energy_above_hull_meV_per_atom": 64, "magnetic_order": "antiferromagnetic"}, "notes_on_the_results": {"notes": ["By Löwdin's projections in the DFT code, Os's d orbitals hold 5.48 electrons, and dxy + dx²−y² − (dxz + dyz)/2 − dz² is −0.24, with z along the axis of Vzz. These counts move charge from anions to cations, so they compare only between sites with like neighbours, and to about 0.03 electron. A positive imbalance makes Vzz more positive, but uneven p orbitals, which aren't counted, often outweigh it.", "The gradients are those of the magnetic state, whose order, uneven filling of the orbitals or slight distortion can give a site a gradient or an asymmetry that the structure's symmetry forbids. Where it makes a site's atoms differ, the largest is given. Vzz runs from −4.37 to −3.68 at Rb and from −4.28 to +4.11 at O. An NQR line leaves out the hyperfine field of that order, which would split it.", "Where the asymmetry is near 1, Vzz's sign and axis say little.", "The remaining notes are on the crystal's structure and ground state.", "In its magnetic order, a distortion shifts atoms by up to 0.05 Å, which is averaged out in the structure that is given.", "The ground state's band edges weren't searched for again with spin–orbit coupling, so its gap with that may be too wide.", "Without a U, the gap in r²SCAN of a compound with moments on an open d shell can be several times too narrow."]}, "run_times": {"this_property": ["r²SCAN single point with electric field gradients (36 atoms, 128 k-points, spin-polarised): 2.6 min on 16 vCPUs (Intel Xeon).", "r²SCAN single point (36 atoms, 128 k-points, spin-polarised): 4.6 min on 16 vCPUs (Intel Xeon).", "Together these used 1.9 vCPU-hours."]}}